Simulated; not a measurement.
{"formula": "La2Ni2Zn3Al", "space_group": "Cm", "property": "relaxed structure and formation energy", "method": {"name": "r²SCAN", "program": "dft", "known_error": "On alloys and other crystals with few anions or none in our tests, it missed measured formation enthalpies by 0.05 eV per atom and volumes by 1.5% on average. Its competing phases and elements may have used any of our builds. Put on one zero, their energies agreed within 0.13 meV per atom in nine of ten, but about one magnetic run in fifty ended in another state."}, "notes": ["A learned potential took the relaxation's first steps, and DFT finished it. No distortion of lower symmetry was looked for, except any that an order of spins or orbitals brings, so the crystal may be unstable against one.", "The hull is built from a list of measured and predicted phases of these elements, in the same method. Most of those were relaxed by a learned potential and then loosely by DFT, which in a few left the potential's cell as it was.", "In our tests the cohesive energies of 22 transition metals missed by 0.4 eV per atom on average, and a compound carries its elements' errors in proportion.", "The states at the Fermi level are averaged over about 0.1 eV.", "A label such as La1 counts that element's sites, in the structure's order.", "Our list of phases has no other structure of this formula, so none was compared."], "values": {"formation_energy_eV_per_atom": -0.447, "energy_above_hull_meV_per_atom": 17, "cohesive_energy_eV_per_atom": 3.59, "band_gap_eV": 0.0, "states_at_fermi_level_per_eV_per_atom": 0.36, "unenhanced_sommerfeld_coefficient_mJ_per_K2_per_mol_of_atoms": 0.86, "density_g_per_cm3": 6.9, "volume_Å3_per_atom": 18.6, "magnetic_order": "none", "dimensions_of_bonding": 3, "is_polar": true, "nearest_neighbours_Å": {"Ni–Al": 2.49, "Ni–Zn": 2.52, "La–Ni": 2.58}, "neighbours": {"La1": "3 Ni (1 at 2.58 and 2 at 3.11 Å), 7 Zn at 3.08 to 3.29 Å, 3 Al (1 at 3.11 and 2 at 3.33 Å) and 2 La at 3.73 and 3.86 Å", "La2": "3 Ni (1 at 2.64 and 2 at 3.06 Å), 8 Zn at 3.09 to 3.31 Å, 2 Al at 3.26 Å and 2 La at 3.73 and 3.86 Å", "Ni1": "4 Zn (1 at 2.52, 1 at 2.58 and 2 at 2.60 Å), 2 Al at 2.52 Å and 3 La (1 at 2.58 and 2 at 3.11 Å)", "Ni2": "1 Al at 2.49 Å, 5 Zn (1 at 2.53, 2 at 2.56 and 2 at 2.59 Å) and 3 La (1 at 2.64 and 2 at 3.06 Å)", "Zn1": "3 Ni (1 at 2.58 and 2 at 2.59 Å), 3 Zn (2 at 2.77 and 1 at 2.83 Å) and 5 La (1 at 3.09, 2 at 3.21 and 2 at 3.31 Å)", "Zn2": "3 Ni (1 at 2.52 and 2 at 2.56 Å), 2 Al at 2.80 Å, 1 Zn at 2.83 Å and 5 La (1 at 3.12, 2 at 3.28 and 2 at 3.29 Å)", "Zn3": "3 Ni (1 at 2.53 and 2 at 2.60 Å), 2 Zn at 2.77 Å, 1 Al at 2.84 Å and 5 La (1 at 3.08, 2 at 3.24 and 2 at 3.27 Å)", "Al": "3 Ni (1 at 2.49 and 2 at 2.52 Å), 3 Zn (2 at 2.80 and 1 at 2.84 Å) and 5 La (1 at 3.11, 2 at 3.26 and 2 at 3.33 Å) [1 more Zn at 3.32 Å]"}, "lowest_mixture_of_other_formulas": [{"formula": "LaNiZn2", "space_group": "Cmcm", "share_of_atoms": 0.625, "formation_energy_eV_per_atom": -0.406, "structure_is_by_analogy": true}, {"formula": "LaNi2Al3", "space_group": "Cmcm", "share_of_atoms": 0.188, "formation_energy_eV_per_atom": -0.654, "structure_is_from": "the Materials Project"}, {"formula": "LaZn2", "space_group": "Imma", "share_of_atoms": 0.094, "formation_energy_eV_per_atom": -0.4, "structure_is_from": "the Materials Project"}, {"formula": "LaNiAl", "space_group": "C2/m", "share_of_atoms": 0.094, "formation_energy_eV_per_atom": -0.532, "structure_is_from": "OQMD"}], "energy_above_that_mixture_meV_per_atom": 17}, "structure": {"cell": {"a": 9.773, "b": 4.165, "c": 7.312, "beta": 90.02}, "sites": [["La", "2a", 0, 0, 0], ["La", "2a", 0.1052, 0, 0.4909], ["Ni", "2a", 0.2637, 0, 0.9838], ["Ni", "2a", 0.8349, 0, 0.4951], ["Zn", "2a", 0.3855, 0, 0.2965], ["Zn", "2a", 0.3905, 0, 0.6837], ["Zn", "2a", 0.7175, 0, 0.1863], ["Al", "2a", 0.7196, 0, 0.7985]], "relaxed_in": "r²SCAN", "before_relaxation": {"source": "a calculated one from the Open Quantum Materials Database", "space_group": "Cm", "cell": {"a": 9.734, "b": 4.149, "c": 7.455, "beta": 90.18}, "sites": [["La", "2a", 0, 0, 0], ["La", "2a", 0.1145, 0, 0.4918], ["Ni", "2a", 0.2717, 0, 0.9831], ["Ni", "2a", 0.8348, 0, 0.4979], ["Zn", "2a", 0.3971, 0, 0.2957], ["Zn", "2a", 0.4028, 0, 0.686], ["Zn", "2a", 0.7168, 0, 0.1897], ["Al", "2a", 0.7185, 0, 0.7987]]}}, "notes_on_the_results": {"notes": ["The formation energy is relative to double hcp La, ferromagnetic fcc Ni, hcp Zn and fcc Al.", "No lower state came from starting with parallel or opposed spins."]}, "run_times": {"relaxation_and_ground_state": ["The learned potential PET-OMat, first guess at the structure, which DFT may not use (8 atoms): 6 s on 4 vCPUs (AMD EPYC).", "r²SCAN single point, 9 runs (8 atoms): from 16 s (240 k-points, light settings) to 34 s (240 k-points, spin-polarised, light settings) on 4 vCPUs (AMD EPYC), summing to 3.6 min.", "r²SCAN single point, 5 runs: from 14 s (8 atoms, 576 k-points) to 26 s (16 atoms, 120 k-points, spin-polarised, light settings) on 16 vCPUs (AMD EPYC), summing to 90 s.", "r²SCAN relaxation (8 atoms, 240 k-points, 6 steps): 17 s on 16 vCPUs (AMD EPYC).", "r²SCAN single point with band energies (8 atoms, 288 k-points, bands at 424 k-points): 19 s on 16 vCPUs (AMD EPYC).", "Together these used 48 vCPU-minutes."]}}